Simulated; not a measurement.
{"formula": "Sr3UO6", "space_group": "P2_1/c", "property": "spin–orbit splittings at the band edges", "method": {"name": "r²SCAN with spin–orbit coupling", "program": "dft", "known_error": "In our tests on 11 semiconductors with no atom heavier than tellurium, r²SCAN's split-off energies were typically 5% under the measured ones (in Carrier and Wei, arXiv:cond-mat/0403409), while its gaps are usually too narrow, and its spin splittings have had only one test against measurement (Sakano et al., arXiv:1205.3005)."}, "notes": ["The bands, and so the gap, were made self-consistent with spin–orbit coupling, with no atom moved.", "The crystal has an inversion, which with time reversal keeps every level twofold, so no band's spins are split.", "Coordinates of k are in the reciprocal axes of the conventional cell.", "The remaining notes are on the crystal's structure and ground state.", "A real form can lie above another if it is made at high pressure or temperature. DFT can also misrank two forms, as r²SCAN puts rutile above anatase, and hcp Co above bcc.", "Where empty 5f levels set the gap, that in r²SCAN can be far narrower than a hybrid functional's, and we haven't tested it against measurement.", "With spin–orbit coupling a gap in r²SCAN is usually too narrow, so it needn't be nearer the real one than the gap without."], "caution": "The crystal's structure or ground state is in some doubt; see the notes after the results.", "structure": {"cell": {"a": 6.007, "b": 6.24, "c": 10.473, "beta": 124.58}, "sites": [["Sr", "2a", 0, 0, 0], ["Sr", "4e", 0.2284, 0.0508, 0.7437], ["U", "2d", 0.5, 0, 0.5], ["O", "4e", 0.1675, 0.1767, 0.4491], ["O", "4e", 0.2499, 0.7265, 0.4239], ["O", "4e", 0.3935, 0.0613, 0.275]], "relaxed_in": "r²SCAN", "starting_structure": "a calculated one from the Materials Project"}, "values": {"r²SCAN_gap_without_the_coupling_eV": 2.47, "r²SCAN_gap_with_the_coupling_eV": 2.17, "valence_top_at": "Γ", "conduction_bottom_at": "zone-boundary point k = (0.5, 0, 0)", "valence_spin_splitting_meV": 0, "valence_spin_splitting_coefficient_α_eV_Å": 0, "conduction_spin_splitting_meV": 0, "conduction_spin_splitting_coefficient_α_eV_Å": 0}, "ground_state": {"method": "r²SCAN", "program": "dft", "energy_above_hull_meV_per_atom": 6, "magnetic_order": "none"}, "notes_on_the_results": {"notes": ["Without the coupling, neither edge is a threefold level that lies clear of the other bands, so no split-off energy is given.", "The remaining notes are on the crystal's structure and ground state.", "The crystal's relaxation began in space group P2_1 with 20 atoms in the primitive cell, and ended within 0.03 Å of the higher symmetry of space group P2_1/c.", "The crystal lies 6 meV per atom above another structure of this formula, one built by analogy with a form of Ca₃UO₆, in space group R-3."]}, "run_times": {"this_property": ["r²SCAN+SOC single point with band energies (20 atoms, 36 k-points, with a search for the band edges over many further k-points): 22 s on 16 vCPUs (AMD EPYC)."]}}